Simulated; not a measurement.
{"formula": "CdF2", "space_group": "Fm-3m", "property": "the optical frequencies, with the atoms that move in each", "method": {"name": "lattice dynamics at Γ, starting from the crystal as relaxed in BLYP", "program": "our DFT code", "run_in": "BLYP", "as_run": ["Our DFT code calculated the vibrations at Γ by perturbation theory in BLYP, for the relaxed crystal."], "in_general": "The harmonic frequencies at the zone centre of the primitive cell are calculated in the ground state's own method and magnetic order, for a metal or an insulator. They leave out the longitudinal shift, anharmonicity and the rest of the zone, so they can't show that a crystal is stable. Against 15 or more crystals' measurements, r²SCAN's and HSE06's highest frequency was typically 2 or 3% off, more if soft. Our DFT code gives the force constants, or VASP the forces on displaced atoms, from which our own scripts take them. The scripts impose the crystal's symmetry and the acoustic sum rule, and find the modes."}, "notes": ["Our DFT code calculated the vibrations at Γ by perturbation theory in BLYP, for the relaxed crystal."], "structure": {"cell": {"a": 5.533}, "sites": [["Cd", "4a", 0, 0, 0], ["F", "8c", 0.25, 0.25, 0.25]], "relaxed_in": "BLYP", "starting_structure": "a measured one from the Crystallography Open Database"}, "values": {"lowest_optical_vibration_at_Γ_in_cm⁻¹": 185, "highest_vibration_at_Γ_without_the_longitudinal_shift_in_cm⁻¹": 279}, "notes_on_the_results": {"notes": ["Optical vibrations at Γ in cm⁻¹, each with the element that has the largest share of its kinetic energy: 185 (×3, 75% F), 279 (×3, 100% F). In a polar crystal these are the transverse frequencies.", "Each element's frequency in cm⁻¹, if one of its atoms moved in every primitive cell, all in step, with the other atoms held, as a root mean square over sites and directions: Cd 93 and F 227. That leaves out the forces between an atom and its own copies, the nearest 3.9 Å away, so an atom that moved alone could be far faster. The root mean square of all the frequencies at Γ, with the three acoustic ones as zero, is 193 cm⁻¹."]}, "run_times": {"this_calculation": ["Our DFT code, BLYP DFPT Γ-point phonons with their ground state (3 atoms, 6×6×6 k-mesh): 3 s on 4 vCPUs (Intel Xeon)."]}}